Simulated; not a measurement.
{"property": "how strain changes a hop's barrier", "host": "zinc-blende CdTe", "formula": "CdTe", "defect": "Mg on a site of Cd paired with a vacancy of Cd", "symbol": "Mg_Cd–v_Cd", "method": "Plane-wave PAW DFT, in a supercell of 256 sites with one k-point away from Γ, Gaussian smearing of 0.01 eV and no symmetry, at 0 K and without vibrations, dispersion or spin–orbit coupling. The starts are the lowest form and the highest saddle of the lowest path for long-range travel that a search with elastic bands had found in r²SCAN, without strain and with an older build. That path keeps the vacancy within 6.5 Å of the guest. r²SCAN relaxed the atoms to 0.005 eV/Å without strain, and to 0.01 at each strain of the series. The saddle, to twice those forces, came from a minimum-mode search that tested its curvature and order once but not its ends, and was mostly followed by relaxations across that mode and our own Newton steps along it. HSE06 and PBEsol each moved the atoms again, without strain. Each method has its own lattice and elastic constants, and its cutoff's middle is 450 eV in r²SCAN, 390 eV in HSE06 and 390 eV in PBEsol. Each relaxed cell was searched for lower electronic states. A strained one starts from the unstrained structure and magnetic order, so another form may come lower under strain. Dipoles come from the stress less the perfect supercell's, averaged over the defect's own symmetry. Charged formation energies have Kumagai and Oba's correction, with r²SCAN's static permittivity and its slope in the strain. Their dipoles take the band edge's own slope, in place of the program's estimated offset. A barrier is a plain difference of energies.", "known_error": "This kind missed its check against measurements. The main methods missed five measured migration volumes, all small, by 93% of their mean size on average. Only one was in a host with a gap, germanium, where r²SCAN has the right sign but over twice the size. No saddle's anisotropy was checked. A migration volume can depend on the supercell's size, mostly in oxides and Ge. In r²SCAN a larger supercell changed 13 of 77 migration volumes by over 10% and 0.5 Å³, with a median of 19% among those. Ten of them were among the 32 in oxides, and two among the five in Ge.", "definitions": "Strain and stress are positive in tension. The conventional cell's a lies along x and its b in the plane of x and y, and tensors are listed as xx, yy, zz, yz, xz and xy. The elastic dipole is minus the formation energy's slope in the strain, with the atoms' chemical potentials fixed. The relaxation volume is that energy's slope in the pressure, where 1 Å³ is 6.24 meV/GPa. It's the crystal's change of volume at a fixed number of sites. An atom's listed neighbours are only its nearest, and may leave out bonds that are over about a tenth longer. So these volumes and the series leave out the new site that a vacancy's atom may take elsewhere, which its formation volume and enthalpy would include. A charged defect's values depend on where its electrons go, and have the Fermi level tied to the valence band's top unless they name the conduction band. Where a strain splits either edge, dipoles and slopes take its mean. The barrier is the saddle's energy over the lowest form's, which needn't lie beside it, and leaves out the defect's formation. The migration dipole is the saddle's less the mean over the lowest form's orientations, and a positive migration volume means that pressure raises the barrier. Under biaxial strain the crystal is a film on the named plane with a free face, and under uniaxial stress a bar along the named direction with free sides, both by linear elasticity. Slopes are for the printed orientation under each equivalent plane or direction. The series takes at each sign the one that lowers the energy most, as if the defect could turn, and does so for the form and the saddle separately, so it gives the easiest copy of this hop, which needn't be enough for long-range travel. The barrier's slopes hold only while a strain splits the lowest form's orientations by less than kT.", "notes": ["Another saddle on the path lay within 0.15 eV of this one, and could become the highest under strain.", "This charge needn't be the stable one at a given Fermi level.", "At a biaxial strain of -2% in r²SCAN, the saddle may have changed its form, as an atom moved 0.42 Å.", "At a biaxial strain of -1% in r²SCAN, the saddle may have changed its form, as an atom moved 0.42 Å."], "host_crystal": {"space_group": "F-43m", "a_b_c_Å": {"r²SCAN": [6.557, 6.557, 6.557], "HSE06": [6.564, 6.564, 6.564], "PBEsol": [6.489, 6.489, 6.489]}, "volume_per_atom_Å3": {"r²SCAN": 35.25, "HSE06": 35.35, "PBEsol": 34.16}, "bulk_modulus_GPa": {"r²SCAN": 40, "HSE06": 40, "PBEsol": 41}, "elastic_constants_in_r²SCAN_GPa": {"C11": 52, "C12": 35, "C44": 20}, "band_gap_eV": {"r²SCAN": 1.17, "HSE06": 1.5, "PBEsol": 0.65}, "gap_under_pressure_meV_per_GPa": {"r²SCAN": 79.7, "HSE06": 86.0, "PBEsol": 70.5}}, "lowest_form": {"charge": -2, "net_spin_μB": 0, "structure_in_r²SCAN": {"point_group_within_0.04_Å": "m", "in_words": "One Mg has 4 Te at 2.75 to 2.83 Å, and lies on a site of Cd, which in the perfect crystal has 4 neighbours at a mean 2.84 Å. A site of Cd, which in the perfect crystal has 4 neighbours at a mean 2.84 Å, is empty, with 4 Te at 2.55 to 2.60 Å from its middle.", "nearest_atoms_Å": ["Mg -1.60 -1.60 -0.04", "Te 3.08 3.08 -1.43", "Te 3.08 0.13 1.51", "Te 0.13 3.08 1.51", "Te 0.08 0.08 -1.42", "Te -3.28 -3.28 -1.57", "Te -0.05 -3.26 1.66", "Te -3.25 -0.05 1.66"]}, "Bader_charges_and_volumes_in_r²SCAN": "Mg +1.60 e and 7.9 Å³; the perfect host's Cd +0.62 e and 24.9 Å³; the perfect host's Te -0.62 e and 45.6 Å³", "elastic_dipole_eV": {"r²SCAN": [-8.4, -8.4, -8.4, 0.1, 0.1, 0.0], "HSE06": [-7.7, -7.7, -7.8, 0.1, 0.1, 0.0], "PBEsol": [-10.2, -10.2, -10.2, 0.1, 0.1, 0.1]}, "relaxation_volume_Å3": {"r²SCAN": -33.3, "HSE06": -31.4, "PBEsol": -39.4}, "relaxation_volume_with_the_Fermi_level_at_the_conduction_band_Å3": {"r²SCAN": -58.8, "HSE06": -59.0, "PBEsol": -62.0}}, "saddle": {"charge": -2, "net_spin_μB": 0, "structure_in_r²SCAN": {"point_group_within_0.04_Å": "1", "in_words": "One Mg has 4 Te at 2.77 to 2.85 Å, and lies 0.20 Å from a site of Cd, which in the perfect crystal has 4 neighbours at a mean 2.84 Å. One Cd lies between the sites, with 1 Te at 2.72 Å and 2 Te at 2.98 to 3.03 Å. A site of Cd, which in the perfect crystal has 4 neighbours at a mean 2.84 Å, is empty, with 1 Te at 2.54 Å and 3 Te at 2.72 to 2.82 Å from its middle. A site of Cd, which in the perfect crystal has 4 neighbours at a mean 2.84 Å, is empty, with 3 Te at 2.50 to 2.65 Å and 1 Te at 3.37 Å from its middle. The host's other largest moves are Te by 0.53 Å and Te by 0.35 Å.", "nearest_atoms_Å": ["Mg -2.37 -1.20 -1.38", "Cd 0.28 0.21 0.58", "Te 2.52 3.56 -2.66", "Te 2.50 -2.62 3.51", "Te -0.49 3.52 0.33", "Te -0.55 0.50 -2.59", "Te -0.59 0.50 3.46", "Te 3.00 0.20 0.70", "Te -3.97 -2.82 -2.94", "Te -0.66 -2.60 0.33", "Te -3.86 0.49 0.38"]}, "Bader_charges_and_volumes_in_r²SCAN": "Mg +1.60 e and 7.7 Å³; Cd +0.69 e and 23.3 Å³", "elastic_dipole_eV": {"r²SCAN": [-6.9, -10.2, -10.6, 1.2, 0.0, 0.2], "HSE06": [-6.1, -9.4, -10.0, 1.0, 0.1, 0.1], "PBEsol": [-8.5, -11.2, -11.8, 1.1, -0.1, 0.3]}, "relaxation_volume_Å3": {"r²SCAN": -36.7, "HSE06": -34.4, "PBEsol": -40.7}, "relaxation_volume_with_the_Fermi_level_at_the_conduction_band_Å3": {"r²SCAN": -62.2, "HSE06": -61.9, "PBEsol": -63.3}}, "hop": {"largest_moves_between_its_ends": "Cd by (0.0, 3.1, -3.1) Å", "barrier_eV": {"r²SCAN": 1.01, "HSE06": 1.06, "PBEsol": 0.99}, "migration_dipole_eV": {"r²SCAN": [1.5, -1.8, -2.2, 1.2, 0.0, 0.2], "HSE06": [1.7, -1.6, -2.2, 1.0, 0.1, 0.1], "PBEsol": [1.7, -1.0, -1.6, 1.1, -0.1, 0.3]}, "migration_volume_Å3": {"r²SCAN": -3.4, "HSE06": -2.9, "PBEsol": -1.2}, "slopes_of_the_barrier": {"meV_per_%_of_biaxial_strain": {"(0 0 1)": {"r²SCAN": -27, "HSE06": -29, "PBEsol": -28}, "(0 1 0)": {"r²SCAN": -16, "HSE06": -16, "PBEsol": -14}, "(1 0 0)": {"r²SCAN": 60, "HSE06": 60, "PBEsol": 49}}, "meV_per_%_of_strain_under_uniaxial_stress": {"[1 1 0]": {"r²SCAN": -16, "HSE06": -16, "PBEsol": -17}, "[1 -1 0]": {"r²SCAN": -11, "HSE06": -13, "PBEsol": -11}, "[1 0 -1], [1 0 1]": {"r²SCAN": -8, "HSE06": -8, "PBEsol": -7}, "[0 1 1]": {"r²SCAN": 18, "HSE06": 20, "PBEsol": 13}, "[0 1 -1]": {"r²SCAN": 42, "HSE06": 40, "PBEsol": 35}}}, "classical_rates_with_an_assumed_prefactor_of_1e13_per_s": {"at_400_°C": {"log10_of_hops_per_s": {"r²SCAN": 5.5, "HSE06": 5.1, "PBEsol": 5.6}, "factor_at_1_GPa_of_pressure": {"r²SCAN": 1.4, "HSE06": 1.4, "PBEsol": 1.1}, "range_of_the_methods_in_decades": 0.5}}}, "agreement_of_the_methods": "Each of the defect's volumes and slopes has 3 methods. Of the 13 that aren't close to zero, they agree on every sign, and their range is a median 16% of the largest size.", "series_in_r²SCAN": {"hydrostatic_pressure": {"volume_change_%": [-1.5, 0.0, 1.5], "pressure_GPa": [0.63, 0.0, -0.58], "lowest_form": {"mean_distance_from_Mg_to_its_4_nearest_Te_Å": [2.796, 2.81, 2.825], "mean_distance_from_an_empty_site_of_Cd_to_its_neighbours_Å": [2.512, 2.563, 2.614]}, "saddle": {"mean_distance_from_Mg_to_its_4_nearest_Te_Å": [2.784, 2.795, 2.807], "mean_distance_from_an_empty_site_of_Cd_to_its_neighbours_less_any_that_has_left_its_site_Å": [2.699, 2.739, 2.777]}, "barrier_eV": [0.993, 1.008, 1.019]}, "biaxial_strain_on_(0 0 1)_unless_another_is_named": {"strain_%": [-2.0, -1.0, 0.0, 1.0, 2.0], "stress_GPa": [-0.84, -0.41, 0.0, 0.38, 0.74], "volume_change_per_unit_strain": 0.65, "lowest_form": {"plane": ["(0 1 0)", "(0 1 0)", null, "(0 0 1)", "(0 0 1)"], "mean_distance_from_Mg_to_its_4_nearest_Te_Å": [2.798, 2.804, 2.81, 2.816, 2.821], "mean_distance_from_an_empty_site_of_Cd_to_its_neighbours_Å": [2.521, 2.541, 2.563, 2.59, 2.613]}, "saddle": {"plane": ["(1 0 0)", "(1 0 0)", null, "(0 0 1)", "(0 0 1)"], "mean_distance_from_Mg_to_its_4_nearest_Te_Å": [2.786, 2.791, 2.795, 2.8, 2.806], "mean_distance_from_an_empty_site_of_Cd_to_its_neighbours_less_any_that_has_left_its_site_Å": [2.694, 2.706, 2.739, 2.76, 2.777]}, "barrier_eV": [0.873, 0.945, 1.008, 0.971, 0.924]}, "uniaxial_stress_along_[1 1 0]_unless_another_is_named": {"strain_%": [-1.0, 0.0, 1.0], "stress_GPa": [-0.4, 0.0, 0.39], "volume_change_per_unit_strain": 0.33, "lowest_form": {"direction": ["[1 0 -1]", null, "[1 1 0]"], "mean_distance_from_Mg_to_its_4_nearest_Te_Å": [2.807, 2.81, 2.813], "mean_distance_from_an_empty_site_of_Cd_to_its_neighbours_Å": [2.552, 2.563, 2.574]}, "saddle": {"direction": ["[0 1 -1]", null, "[1 1 0]"], "mean_distance_from_Mg_to_its_4_nearest_Te_Å": [2.794, 2.795, 2.797], "mean_distance_from_an_empty_site_of_Cd_to_its_neighbours_less_any_that_has_left_its_site_Å": [2.722, 2.739, 2.748]}, "barrier_eV": [0.964, 1.008, 0.99]}}, "run_times": ["r²SCAN relaxation and search for lower states of the perfect supercell, in the DFT code (256 atoms): 874 s on 32 vCPUs (Intel Xeon).", "r²SCAN relaxation and search for lower states, in the DFT code (255 atoms): 976 s on 32 vCPUs (AMD EPYC 9755).", "r²SCAN relaxations and searches for lower states under strain of the perfect supercell, in the DFT code, 7 runs (256 atoms): 649 to 2,309 s each on 32 vCPUs (AMD EPYC, AMD EPYC 9755, Intel Xeon 6975P-C).", "r²SCAN relaxations and searches for lower states under strain, in the DFT code (255 atoms): 6,876 s on 32 vCPUs (AMD EPYC 9755).", "r²SCAN saddle search and search for lower states, in the DFT code (255 atoms): 3,700 s on 32 vCPUs (AMD EPYC 9755).", "r²SCAN saddle searches and searches for lower states under strain, in the DFT code (255 atoms): 16,304 s on 32 vCPUs (AMD EPYC 9755).", "HSE06 relaxation and search for lower states of the perfect supercell, in the DFT code (256 atoms): 171 s on one H100.", "HSE06 relaxation and search for lower states, in the DFT code (255 atoms): 180 s on one H100.", "HSE06 saddle search and search for lower states, in the DFT code (255 atoms): 211 s on one H100.", "PBEsol relaxation and search for lower states of the perfect supercell, in the DFT code (256 atoms): 576 s on 32 vCPUs (AMD EPYC 9755).", "PBEsol relaxation and search for lower states, in the DFT code (255 atoms): 789 s on 32 vCPUs (AMD EPYC 9755).", "PBEsol saddle search and search for lower states, in the DFT code (255 atoms): 766 s on 32 vCPUs (Intel Xeon 6975P-C)."]}